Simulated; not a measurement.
{"formula": "C6H4AgNO2", "space_group": "P2_1/c", "property": "effective masses", "method": {"name": "r²SCAN+rVV10 without spin–orbit coupling or phonons, as the bare bands' conductivity masses, averaged over each edge's carriers at 300 K", "program": "The DFT code and BoltzTraP2 26.3.1", "known_error": "We have no test on bands as narrow as its holes', whose masses depend strongly on the functional, and whose real carriers often hop as small polarons, while in our tests the electrons' masses of 12 semiconductors were 8% off HSE06's."}, "notes": ["A carrier's mass is the harmonic mean over directions.", "The distance to the next band is the least at one k-point, among the states within 0.1 eV of the edge.", "Coordinates of k are in the reciprocal axes of the conventional cell.", "The remaining notes are on the crystal's structure and ground state.", "r²SCAN+rVV10 puts Cu's and Ag's filled d levels too high, so such a compound's gap is typically 0.6 to 1.1 eV too narrow, and can close."], "caution": "The crystal's structure or ground state is in some doubt; see the notes after the results.", "values": {"electron_mass_mₑ": 2.7, "electron_masses_by_direction_mₑ": {"along b": 1.7, "along a": 2.2, "normal to the ab plane": 18}, "electron_density_of_states_mass_mₑ": 6.1, "effective_density_of_conduction_states_at_300_K_per_cm3": 3.7e+20, "conduction_bottom_at": "near k = (0.01, 0.37, 0.07)", "distance_to_the_next_conduction_band_eV": 0.0, "hole_mass_mₑ": 4.0, "hole_masses_by_direction_mₑ": {"at 5° from [10−1]": 2.5, "at 6° from [101]": 3.6, "along b": 13}, "hole_density_of_states_mass_mₑ": 4.7, "effective_density_of_valence_states_at_300_K_per_cm3": 2.5e+20, "valence_top_at": "Γ", "distance_to_the_next_valence_band_eV": 0.0}, "structure": {"cell": {"a": 7.902, "b": 9.107, "c": 7.817, "beta": 94.86}, "sites": [["Ag", "4e", 0.2255, 0.17, 0.4363], ["C", "4e", 0.113, 0.6475, 0.8945], ["C", "4e", 0.1241, 0.7007, 0.4013], ["C", "4e", 0.2561, 0.635, 0.5024], ["C", "4e", 0.2722, 0.029, 0.0125], ["C", "4e", 0.3535, 0.6234, 0.082], ["C", "4e", 0.3716, 0.7258, 0.5961], ["O", "4e", 0.1991, 0.1, 0.8861], ["O", "4e", 0.3522, 0.0856, 0.1397], ["N", "4e", 0.2273, 0.5605, 0.9817], ["H", "4e", 0.0129, 0.5945, 0.8133], ["H", "4e", 0.0305, 0.6346, 0.3267], ["H", "4e", 0.4411, 0.5511, 0.1552], ["H", "4e", 0.4743, 0.6802, 0.6804]], "relaxed_in": "r²SCAN+rVV10", "starting_structure": "a measured one from the Crystallography Open Database"}, "ground_state": {"method": "r²SCAN+rVV10", "program": "dft", "energy_above_hull_meV_per_atom": 268, "magnetic_order": "none"}, "notes_on_the_results": {"notes": ["The remaining notes are on the crystal's structure and ground state.", "Its volume ends 8% smaller and its cell's a ends 8% shorter than in the measured structure from which it began. The calculation leaves out thermal and zero-point expansion."]}, "run_times": {"this_property": ["r²SCAN+rVV10 single point with band energies, 7 runs (56 atoms, 3×3×3 k-mesh): from 9 s (bands at 1 k-point) to 55 s (bands at 320 k-points) on 16 vCPUs (AMD EPYC), summing to 4.0 min.", "BoltzTraP2, band interpolation and Boltzmann transport (56 atoms, 8 bands, 736 irreducible k-points): 23 s on 4 vCPUs (AMD EPYC).", "Together these used 65 vCPU-minutes."]}}